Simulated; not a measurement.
{"step": "Ru(C2H5)Cp(CO)2* → Ru(C2H4)Cp(CO)2* + H*", "covered_by": "(Cp)*, 2 in the cell, or 1.3 a nm²", "abbreviations": {"Cp": "cyclopentadienyl, C5H5"}, "face": "Ru(0001)", "about": "Part of a network of reactions for the thermal atomic layer deposition of Ru on itself. The slab was cut from the crystal at rev-vdW-DF2's lattice (a = 2.711, c = 4.276 Å), and is 6.4 Å thick, with its lowest 50% of atoms held. In rev-vdW-DF2's tests of this slab with Cl, CO and an adatom, a finer k-mesh than the energies' moved an energy of adsorption by up to 0.01 eV (0.5%), a wider cell (where the site was the same) by 0.01 eV (0.6%), and more held layers by 0.07 eV (3.3%), where the percentages are of those energies' mean size.", "method": "Plane-wave PAW DFT in our DFT code. rev-vdW-DF2 made the structures and vibrations, from starts that learned potentials proposed, and r²SCAN+rVV10, optB88-vdW and RPBE are single points on those structures. optB88-vdW is close kin to rev-vdW-DF2, so their agreement shows little. RPBE has no dispersion, so it binds large fragments too weakly, to the slab and to each other. A star marks what is adsorbed. Energies are electronic, with no zero-point energy unless they say so. PET-MAD ran with D3 dispersion. The slab is Ru100, with its lowest 50 atoms held, in a cell of 1.59 nm² by 25 Å, with a dipole correction. Its k-mesh is 2×2 shifted for structures and 3×3 shifted for energies, which are extrapolated from a Gaussian smearing of 0.2 eV. Each energy had a search for lower electronic states. rev-vdW-DF2's also tested for a magnet, and the other methods have spin only where it found one. In a bond or a structure the slab's atoms are marked (s) and the layer's (l), and z is from the slab's highest atom under the layer alone. Atoms count as bonded within 1.22 times the sum of their covalent radii plus 0.1 Å, and hollows of different stacking aren't told apart. Wavenumbers are with the slab held still, so by the reduced mass the stretch of a bond to one of its atoms is too low, by up to about half where that atom is much the lighter. The layer is held still too, so the stretch of a heavy atom's bond to one of its light atoms can be several times too low. The layer's copies are spectators, and whatever the equation names is added to them. Every structure has that same count, which stay whole on the slab but are arranged anew, and its energy is taken against the layer alone, as its own search arranged it, which needn't be the lowest way. What is added can squeeze the spectators into the rest of a small cell, which can cost more than on a wide face at this coverage. Only a metal atom that is added, bare or in a complex, may bond to spectators, and not if one of its ligands is their like. Any other bond to one counts as another species, and so as another step. Whether such a layer would form, or last at a process's temperature, isn't tested here. Each reactant and product is at its lowest found, in a cell of its own with the whole layer. But Ru(C2H5)Cp(CO)2* was sought by landing the free molecule, so a lower form may lie behind a barrier. A path may pass through such a form, and the values still count from the given one.", "the_layer_alone_in_rev-vdW-DF2": {"copies_by_their_bonds": {"C to 1 Ru (×5)": 2}}, "search": "The learned potential PET-MAD began 18 scans and 40 guesses with the bonds half made, tried tops in 112 further arrangements of the spectators, and refined the lowest. DFT tried 3 of its lowest paths, and a lower one may exist. Moves between sites, of the spectators too, are taken to be faster than the step.", "known_errors": ["Against 15 barriers of small molecules on Ru, Rh, Ir and NiAl, derived from measurements (three are those of functionals that match molecular beams, one of them RPBE), the mean absolute error was 0.41 eV (46% of the mean size) in rev-vdW-DF2, 0.50 (55%) in r²SCAN+rVV10, 0.35 (39%) in optB88-vdW and 0.16 (18%) in RPBE. On average rev-vdW-DF2 put the 7 from the gas 0.56 eV (77%) too low, the 5 splittings on the surface 0.29 eV (31%) too low and the 3 recombinations 0.28 eV (22%) too high. In rev-vdW-DF2, 29 differences between them of over 0.2 eV (0.87 on average) were 58% off, and 86% had the right sign. So rev-vdW-DF2 missed our pass mark (0.2 eV and 25%, with differences under 50% off and 85% right in sign). RPBE met it. Trends between faces are barely tested. No measured case had a halogen, a precursor or a large ligand, or was on Mo or a silicide.", "In all 26 whole reactions that were checked against tabulated enthalpies (of metal halides, carbonyls and RuO₄), all four methods put the way from the gaseous precursor to the film too far uphill, by a mean 1.6 to 1.9 eV a molecule (47% to 57% of the mean size). Their spread doesn't show this error, and how it's shared among the steps is unknown.", "That check is of clean faces. Among spectators only two values were checked, water's binding among O on Ru and CO's barrier to burning among O on Rh (with 0.44 of a layer, against the measured 0.5), and the mean absolute error was 0.18 eV (20% of the mean size) in rev-vdW-DF2, 0.33 (37%) in r²SCAN+rVV10, 0.18 (21%) in optB88-vdW and 0.27 (30%) in RPBE. These are too few for a pass.", "A lower arrangement may exist. A fragment that is no step's reactant has seldom had such a start.", "Of 161 random states and tops on covered faces, a search twice as long from another seed found one lower by over 0.1 eV for 29 (18%), by 1.12 eV at most, and only a higher one for 25. It found one for 1 of the 2 that had none.", "In 14 random cases with no spin in the narrower cells, VASP's r²SCAN+rVV10 gave the saddles' heights over their two ends within 0.008 eV of this program's on average (1.0% of their mean size), and 0.04 eV at worst."], "outcome": "The top is a saddle that was converged on DFT's forces, with a negative curvature along its mode. DFT relaxations from its two sides gave the structures before and after it. Those could stop at 0.05 eV/Å, so either may be a shelf and no true minimum.", "top_above_the_reactants_eV": {"covered": {"rev-vdW-DF2": 0.75, "r²SCAN+rVV10": 0.77, "optB88-vdW": 0.88}, "clean": {"rev-vdW-DF2": 0.7, "r²SCAN+rVV10": 0.72, "optB88-vdW": 0.76, "RPBE": 0.98}}, "top_above_the_free_molecule_eV": {"covered": {"rev-vdW-DF2": -1.99, "r²SCAN+rVV10": -2.47, "optB88-vdW": -1.82, "RPBE": 0.88, "range": "3.35 eV, 187% of their mean size (0.65 eV without RPBE)", "signs": "differ, but only by RPBE's"}, "clean": {"rev-vdW-DF2": -2.11, "r²SCAN+rVV10": -2.6, "optB88-vdW": -1.88, "RPBE": 0.64}}, "rise_of_the_top_from_the_clean_face_eV": {"rev-vdW-DF2": 0.12, "r²SCAN+rVV10": 0.13, "optB88-vdW": 0.06, "RPBE": 0.24, "range": "0.18 eV, 131% of their mean size (0.07 eV without RPBE)", "signs": "agree"}, "entrance": "PET-MAD pressed the molecule through the layer onto the slab and lifted it off in several ways, and DFT relaxed only the highest point of the lowest one or two, with the height of its centre held and springs that keep its bonds from stretching far, which can raise it. A point whose layer then moved by over 0.8 Å is passed over, so the easiest way in may be lower. It lay 3.2 Å from the slab, and at -0.36 eV against the free molecule in rev-vdW-DF2. So no clear barrier over the gas was seen, but the potential may hide one further in. The layer moved by up to 0.4 Å in that relaxation, so a point further in may lie higher.", "rates": {"about": "By transition-state theory, at kT/h over the highest in free energy of the top and the two sides, with no tunnelling, diffusion or count of equivalent paths. Where two fragments meet, a constant is per site, and is to be multiplied by both coverages. The adsorbate's atoms vibrate harmonically on a rigid slab, with imaginary modes and those under 50 cm⁻¹ raised to that, which understates the entropy of what is loosely bound. They leave out the layer's own vibrations and the entropy of its arrangements. The products apart have no energy here, so no rise to them is counted.", "°C": [200, 300, 400], "forward": {"rev-vdW-DF2_zero_point_change_to_the_top_eV": -0.19, "rev-vdW-DF2_prefactor_over_the_top_at_300_°C_per_s": "1.7e+12", "log10_rate_constant_per_s": {"rev-vdW-DF2": [6.1, 7.2, 8.0], "r²SCAN+rVV10": [6.0, 7.1, 7.9], "optB88-vdW": [4.8, 6.2, 7.1], "RPBE": [2.6, 4.3, 5.6], "range": [3.5, 2.9, 2.4], "range_without_RPBE": [1.3, 1.0, 0.9]}}, "from_the_gas": {"about": "Of an ideal gas that is trapped at every collision, and then either leaves or takes this step, on 15 sites a nm². It assumes a free way to where the path begins, which may be a ready hole in the layer, so the real chance may be orders of magnitude lower.", "collisions_per_site_and_s_at_10_Pa": [5100.0, 4600.0, 4300.0], "log10_chance_per_collision_if_the_way_in_is_free": {"rev-vdW-DF2": [0.0, 0.0, 0.0], "r²SCAN+rVV10": [0.0, 0.0, 0.0], "optB88-vdW": [0.0, 0.0, 0.0], "RPBE": [-14.4, -13.0, -12.0], "range": [14.4, 13.0, 12.0], "range_without_RPBE": [0.0, 0.0, 0.0]}}}, "in_rev-vdW-DF2": {"apart": {"Ru(C2H5)Cp(CO)2*": "Ru to 3 Ru; C to 2 Ru; O to 1 Ru (×2); C to 1 Ru", "H*": "H to 3 Ru"}, "along_the_path": {"before": {"eV_against_the_top_on_the_structures_mesh": -0.57, "parting_C5–H6_Å": 1.12, "bonded": "Ru to 2 Ru; C to 2 Ru; O to 1 Ru (×2); C to 3 Ru"}, "top": {"eV_against_the_top_on_the_structures_mesh": 0.0, "parting_C5–H6_Å": 1.56, "bonded": "Ru to 2 Ru; C to 1 Ru; H to 1 Ru; C to 2 Ru; O to 1 Ru (×2); C to 3 Ru"}, "after": {"eV_against_the_top_on_the_structures_mesh": -0.77, "parting_C5–H6_Å": 2.73, "bonded": "Ru to 3 Ru; C to 2 Ru; H to 3 Ru; H to 1 Ru; C to 3 Ru (×2); O to 1 Ru (×2)"}}, "at_the_top": {"bonds_to_the_slab_Å": {"Ru1–Ru(s)": [2.78, 2.79], "C5–Ru(s)": [2.33], "H6–Ru(s)": [1.72], "C19–Ru(s)": [1.97, 2.52], "O20–Ru(s)": [2.31], "C21–Ru(s)": [2.05, 2.13, 2.38], "O22–Ru(s)": [2.18]}, "own_bonds_Å": {"Ru1–C2": 2.21, "C2–C5": 1.52, "Ru1–C9": 2.36, "Ru1–C11": 2.29, "C9–C11": 1.43, "Ru1–C13": 2.22, "C11–C13": 1.42, "Ru1–C15": 2.22, "C13–C15": 1.44, "Ru1–C17": 2.31, "C9–C17": 1.42, "C15–C17": 1.43, "Ru1–C19": 2.01, "C19–O20": 1.24, "Ru1–C21": 2.13, "C21–O22": 1.28}, "bader_charge_e": -1.12, "bader_charges_e": {"Ru1": 0.68, "C2": -0.12, "C5": -0.15, "C9": -0.09, "C11": -0.09, "C13": -0.09, "C15": -0.1, "C17": -0.08, "C19": 0.51, "O20": -1.13, "C21": 0.31, "O22": -1.07}, "work_function_eV": {"the_layer_alone": 4.33, "with_it": 3.86}, "wavenumbers_cm-1": "985i 49 51 66 98 122 140 143 155 182 220 267 274 287 290 297 318 326 343 369 388 413 422 457 503 561 571 592 714 754 782 805 811 817 823 884 895 957 987 993 996 1028 1039 1045 1107 1125 1192 1240 1246 1337 1344 1373 1401 1404 1410 1464 1654 2898 2919 2945 2973 3073 3137 3142 3152 3158", "to_the_nearest_spectators_Å": ["O20–H(l) 2.48", "O20–H(l) 2.54"]}}, "run_times": ["a search for a fragment's layers with the learned potential PET-MAD (180 atoms): 3,117 s on 16 vCPUs (AMD EPYC).", "anneals by molecular dynamics, and relaxations with a learned potential, and not DFT (120 atoms): 111 s on one shared H100.", "relaxations with a learned potential, and not DFT (120 atoms): 2 s on one shared H100.", "rev-vdW-DF2 relaxation of a slab in our DFT code, 4 runs (120 atoms): 376 to 642 s each on 16 vCPUs (AMD EPYC).", "rev-vdW-DF2 single point on a slab in our DFT code, with a search for lower electronic states, 3 runs (120 to 142 atoms): 58 to 1,067 s each on 16 vCPUs (AMD EPYC).", "a search for a fragment's poses with the learned potential PET-MAD (122 atoms): 853 s on 16 vCPUs (AMD EPYC).", "a search for a step's saddles with the learned potential PET-MAD, 2 runs (122 to 142 atoms): 1,455 to 2,997 s each on 16 vCPUs (AMD EPYC, Intel Xeon).", "a search for a fragment's poses among spectators with the learned potential PET-MAD (142 atoms): 1,769 s on 16 vCPUs (AMD EPYC).", "rev-vdW-DF2 search for a saddle and its ends in our DFT code, with the learned potential PET-MAD choosing the steps (142 atoms): 2,815 s on 16 vCPUs (AMD EPYC).", "r²SCAN+rVV10 single point on a slab in our DFT code, with a search for lower electronic states, 2 runs (120 to 142 atoms): 296 to 541 s each on 16 vCPUs (AMD EPYC).", "optB88-vdW single point on a slab in our DFT code, with a search for lower electronic states, 2 runs (120 to 142 atoms): 95 to 304 s each on 16 vCPUs (AMD EPYC, Intel Xeon).", "RPBE single point on a slab in our DFT code, with a search for lower electronic states, 2 runs (120 to 142 atoms): 100 s each on 16 vCPUs (AMD EPYC).", "rev-vdW-DF2 force constants of an adsorbate by finite differences in our DFT code, 4 runs (142 atoms): 1,020 to 5,557 s each on 16 vCPUs (AMD EPYC, Intel Xeon)."]}